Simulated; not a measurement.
{"formula": "CaSc2S4", "space_group": "Cmcm", "property": "band gap under pressure", "method": {"name": "r²SCAN, from cells of slightly less and more volume with the shape and atoms relaxed, at 0 K", "program": "dft", "known_error": "In our tests of r²SCAN on nine mostly stiff crystals without moments, the gap's dE/d ln V was on average 1.0 eV from the measured one and its dE/dP 7 meV per GPa, though a soft crystal's error per GPa can be many times that."}, "notes": ["The remaining notes are on the crystal's structure and ground state.", "The gap in r²SCAN is typically 20 to 30% too narrow, by our tests."], "structure": {"cell": {"a": 3.73, "b": 12.241, "c": 12.747}, "sites": [["Ca", "4c", 0, 0.1123, 0.25], ["Sc", "8f", 0, 0.3657, 0.069], ["S", "4a", 0, 0, 0], ["S", "4c", 0, 0.4468, 0.25], ["S", "8f", 0, 0.2704, 0.6138]], "relaxed_in": "r²SCAN", "starting_structure": "a calculated one from the Alexandria database"}, "values": {"gap_slope_with_pressure_meV_per_GPa": -39.2, "gap_slope_with_log_volume_eV": 3.04, "least_direct_gap_slope_with_log_volume_eV": 2.17, "hydrostatic_bulk_modulus_GPa": 77.7}, "ground_state": {"method": "r²SCAN", "program": "dft", "energy_above_hull_meV_per_atom": 10, "band_gap_eV": 1.16, "magnetic_order": "none"}, "notes_on_the_results": {"notes": ["With 2% less and more volume (steps of 0.02 in ln V), and the shape and atoms relaxed, the pressure changes by +1.62 and −1.49 GPa, which is a bulk modulus of 77.7 GPa. Each 1% of volume changes a by 0.30%, b by 0.33% and c by 0.36%.", "The r²SCAN gap changes by −62 meV when squeezed and by +59 meV when stretched, so dE/d ln V is 3.04 eV and dE/dP is −39.2 meV per GPa.", "The least direct gap changes by −45 meV when squeezed and by +42 meV when stretched, so its dE/d ln V is 2.17 eV and its dE/dP is −28.0 meV per GPa.", "The remaining notes are on the crystal's structure and ground state.", "The crystal lies 10 meV per atom above another structure of this formula, a measured one (COD 2106988) in space group Pnma."]}, "run_times": {"this_property": ["r²SCAN relaxation in a fixed cell, 6 runs (14 atoms, 180 k-points): from 7 s (1 step) to 15 s (4 steps) on 16 vCPUs (AMD EPYC), summing to 67 s.", "r²SCAN single point with band energies, 3 runs (14 atoms, 40 k-points, bands at 32 k-points): 13 to 14 s each on 4 vCPUs (AMD EPYC), summing to 40 s.", "Together these used 21 vCPU-minutes."]}}